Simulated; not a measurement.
{"formula": "Ag2SiP2", "space_group": "I-42d", "property": "elastic stiffness", "method": {"name": "r²SCAN, from the stresses under strains of about 1% with the atoms relaxed, at 0 K", "program": "dft", "known_error": "In our tests of r²SCAN on semiconductors and insulators without moments, the bulk modulus was typically 6% from the measured one (167 crystals), and the shear modulus 4%, mostly too high (57)."}, "notes": ["The constants are the independent ones, in Voigt's notation, with x along a and y in the plane of a and b.", "The first three moduli are a polycrystal's, as Hill's means of Reuss's and Voigt's bounds, and they give the sound speeds and the Debye temperature. The hydrostatic bulk modulus is a single crystal's, in the limit of zero pressure. The minimum conductivity is Cahill's estimate of what vibrations alone would carry in the same solid fully disordered, at high temperature, and isn't the crystal's.", "An elastically stable crystal can still have unstable vibrations."], "caution": "The crystal's structure or ground state is in some doubt; see the notes after the results.", "values": {"bulk_modulus_GPa": 94.3, "shear_modulus_GPa": 41.0, "young_modulus_GPa": 108, "poisson_ratio": 0.31, "elastically_stable": true, "elastic_constants_GPa": {"C11": 165, "C12": 45.2, "C13": 71.8, "C33": 142, "C44": 46.2, "C66": 26.6}, "density_g_per_cm3": 5.53, "hydrostatic_bulk_modulus_GPa": 94.3, "bulk_modulus_bounds_GPa": [94.3, 94.3], "shear_modulus_bounds_GPa": [39.4, 42.6], "universal_anisotropy_index": 0.41, "bulk_over_shear_modulus": 2.3, "young_moduli_along_x_y_z_GPa": [128, 128, 93.0], "linear_compressibilities_along_x_y_z_per_TPa": [3.6, 3.6, 3.39], "longitudinal_sound_speed_km_per_s": 5.19, "transverse_sound_speed_km_per_s": 2.72, "mean_sound_speed_km_per_s": 3.05, "debye_temperature_K": 344, "minimum_lattice_thermal_conductivity_W_per_m_K": 0.85}, "structure": {"cell": {"a": 6.562, "c": 8.524}, "sites": [["Ag", "8d", 0.4483, 0.25, 0.125], ["Si", "4a", 0, 0, 0], ["P", "8d", 0.8302, 0.25, 0.125]], "relaxed_in": "r²SCAN", "starting_structure": "a calculated one from the Materials Project"}, "ground_state": {"method": "r²SCAN", "program": "dft", "energy_above_hull_meV_per_atom": 0, "magnetic_order": "none"}, "notes_on_the_results": {"notes": ["The remaining notes are on the crystal's structure and ground state.", "In r²SCAN, a gap as narrow as this crystal's is often half the real one, or less."]}, "run_times": {"this_property": ["r²SCAN relaxation in a fixed cell for the elastic constants, 4 runs (10 atoms, 11×11×11 k-mesh, 5 steps): 90 s to 3.0 min each on 16 vCPUs (AMD EPYC), summing to 8.8 min."]}}